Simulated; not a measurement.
{"formula": "HgCd2SeS2", "space_group": "Cmc2_1", "property": "spin–orbit splittings at the band edges", "method": {"name": "r²SCAN with spin–orbit coupling", "program": "dft", "known_error": "In our tests on 11 semiconductors with no atom heavier than tellurium, r²SCAN's split-off energies were typically 5% under the measured ones (in Carrier and Wei, arXiv:cond-mat/0403409), while its gaps are usually too narrow, and its spin splittings have had only one test against measurement (Sakano et al., arXiv:1205.3005)."}, "notes": ["The bands, and so the gap, were made self-consistent with spin–orbit coupling, with no atom moved.", "The remaining notes are on the crystal's structure and ground state.", "Without spin–orbit coupling, a narrow gap in r²SCAN+rVV10 of a compound of Sb, Te, Hg or Tl can be too wide as well as too narrow."], "structure": {"cell": {"a": 12.623, "b": 7.278, "c": 6.87}, "sites": [["Hg", "4a", 0, 0.1774, 0], ["Cd", "8b", 0.1722, 0.3383, 0.4831], ["Se", "4a", 0, 0.1718, 0.6115], ["S", "8b", 0.1696, 0.3363, 0.114]], "relaxed_in": "r²SCAN+rVV10", "starting_structure": "a calculated one from the Alexandria database"}, "values": {"r²SCAN_gap_without_the_coupling_eV": 0.86, "r²SCAN_gap_with_the_coupling_eV": 0.83, "valence_top_at": "Γ", "conduction_bottom_at": "Γ", "valence_split_off_energy_eV": 0.12, "valence_spin_splitting_meV": 0, "valence_spin_splitting_coefficient_α_eV_Å": "under 0.05", "conduction_spin_splitting_meV": 0, "conduction_spin_splitting_coefficient_α_eV_Å": "under 0.05"}, "ground_state": {"method": "r²SCAN+rVV10", "program": "dft", "energy_above_hull_meV_per_atom": 29, "magnetic_order": "none"}, "notes_on_the_results": {"notes": ["Without the coupling, the valence edge at Γ has three levels within 87 meV. With it, the second pair of levels there lies 27 meV lower than the first, and the third 158 meV lower. That fits one threefold level which the crystal field has split, with a split-off energy of 122 meV, though the levels' orbitals weren't examined.", "Without the coupling, the conduction edge isn't a threefold level that lies clear of the other bands, so it gets no split-off energy.", "Spins at the valence edge: the band's two branches lie within 1 meV of each other. Near Γ they have no splitting that is linear in k, or one with a coefficient under 0.05 eV Å. The fit gives about 0.043, which is too small to be resolved here.", "Spins at the conduction edge: the band's two branches lie within 1 meV of each other. Near Γ they have no splitting that is linear in k, or one with a coefficient under 0.05 eV Å. The fit gives about 0.030, which is too small to be resolved here."]}, "run_times": {"this_property": ["r²SCAN single point, 2 runs (12 atoms): 14 s (36 k-points) and 27 s (120 k-points) on 4 vCPUs (AMD EPYC).", "r²SCAN single point with band energies (12 atoms, 72 k-points, bands at 84 k-points): 18 s on 16 vCPUs (AMD EPYC).", "r²SCAN single point with band energies (12 atoms, 72 k-points, bands at 4 k-points): 24 s on 4 vCPUs (AMD EPYC).", "r²SCAN+SOC single point with band energies (12 atoms, 60 k-points, with a search for the band edges over many further k-points): 83 s on 16 vCPUs (AMD EPYC).", "Together these used 31 vCPU-minutes."]}}